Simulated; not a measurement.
{"formula": "Ca2OSe", "space_group": "P4/nmm", "property": "band gap", "method": {"name": "HSE06, without phonons or spin–orbit coupling, but for the values that name the coupling", "program": "dft", "known_error": "In our tests on 150 semiconductors to which it gave 1 to 4 eV, HSE06 missed the measured gap by 0.3 eV on average, and was up to about 1 eV too narrow in ionic ones."}, "notes": ["In our tests on 16 gaps under 4 eV, HSE06 with the coupling was 0.2 eV narrower than measured on average, and it can be 1 eV narrower in an ionic crystal."], "values": {"band_gap_eV": 3.52, "gap_type": "direct", "valence_top_at": "Γ", "conduction_bottom_at": "Γ", "least_direct_gap_eV": 3.52, "band_gap_with_spin_orbit_eV": 3.45}, "structure": {"origin_choice": 2, "cell": {"a": 4.358, "c": 8.685}, "sites": [["Ca", "2a", 0.75, 0.25, 0], ["Ca", "2c", 0.25, 0.25, 0.3396], ["O", "2c", 0.25, 0.25, 0.0841], ["Se", "2c", 0.25, 0.25, 0.684]], "relaxed_in": "r²SCAN", "starting_structure": "a calculated one from the Alexandria database"}, "ground_state": {"method": "r²SCAN", "program": "dft", "energy_above_hull_meV_per_atom": 74, "band_gap_eV": 2.92, "magnetic_order": "none"}, "notes_on_the_results": {"notes": ["The gap with spin–orbit coupling is HSE06's, less the 0.07 eV that the coupling takes from the gap in r²SCAN on this structure."]}, "run_times": {"this_property": ["HSE06 single point with band energies (8 atoms, 64 k-points, bands at 1 k-point): 11 s on 16 vCPUs (AMD EPYC).", "r²SCAN+SOC single point with band energies (8 atoms, 64 k-points, with a search for the band edges over many further k-points): 11 s on 16 vCPUs (AMD EPYC).", "Together these used 5.9 vCPU-minutes.", "Of these, the runs added for a study of the band edges with spin–orbit coupling (methods run: r²SCAN+SOC) used 2.9 vCPU-minutes.", "A calculation may also rest on runs that weren't added for it."]}}